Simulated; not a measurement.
{"formula": "SrZnO2", "space_group": "P3_121", "property": "large polarons", "method": {"name": "r²SCAN, by Fröhlich's model and Feynman's solution of it, from the band masses, the Born charges and the vibrations at Γ", "program": "dft", "known_error": "In our tests on six simple semiconductors and halides, the electrons' coupling lay within 20% of the value that follows from measurements in five (listed by Devreese, arXiv:cond-mat/0004497) and was half of it in CuCl (whose measured phonon we took from memory), and holes, edges of d or f bands and compounds of Pb, Bi or Po weren't tested."}, "notes": ["Masses are in electron masses, at the polar phonons' energy from each band edge, and α is the Fröhlich coupling. The model leaves out short-range forces, which can trap a carrier whatever its α.", "Here k is in the reciprocal vectors of the cell that is given.", "The remaining notes are on the crystal's structure and ground state.", "The gap in r²SCAN is typically 20 to 30% too narrow, by our tests."], "values": {"electron_frohlich_coupling": 2.41, "electron_polaron_binding_meV": 106, "electron_polaron_mass_m_e": 0.61, "hole_frohlich_coupling": 7.76, "hole_polaron_binding_meV": null, "hole_polaron_mass_m_e": null, "mean_longitudinal_polar_phonon_meV": 43}, "structure": {"cell": {"a": 5.681, "c": 6.517}, "sites": [["Sr", "3a", 0.3485, 0, "1/3"], ["Zn", "3b", 0.4061, 0, "5/6"], ["O", "6c", 0.0986, 0.6866, 0.9464]], "relaxed_in": "r²SCAN", "starting_structure": "a calculated one from the Alexandria database"}, "ground_state": {"method": "r²SCAN", "program": "dft", "energy_above_hull_meV_per_atom": 27, "magnetic_order": "none"}, "notes_on_the_results": {"notes": ["ε∞ is 3.64 and ε₀ is 14.3, and 1/ε∞ − 1/ε₀, as a mean over directions, is 0.205. The longitudinal polar modes that screen most lie between 7 and 77 meV. One mean stands for them only roughly.", "Electrons, at Γ: the conductivity mass is 0.38, and α uses ⟨√m⟩² = 0.38. Summed over the polar modes, α is 2.41, and with a mean phonon of 43 meV the length √(ħ/2mω) is 15.3 Å. The polaron is bound by 106 meV, and its mass is 0.61.", "Holes, at a point near k = (0, 0, 0.1): the conductivity mass is 4.0, and α uses ⟨√m⟩² = 4.0, over 2 bands. Summed over the polar modes, α is 7.76, and with a mean phonon of 43 meV the length √(ħ/2mω) is 4.7 Å. The polaron is bound by 399 meV, and its mass is 120. The bands' mixing, which is left out, would make the polaron heavier. The polaron's binding and mass count as no value, since so strongly coupled a carrier may well trap itself and hop, which a large polaron's model doesn't describe.", "The remaining notes are on the crystal's structure and ground state.", "The crystal lies 27 meV per atom above another structure of this formula, a measured one (COD 1540012) in space group Pnma."]}, "run_times": {"this_property": ["r²SCAN DFPT Γ-point phonons, permittivity and Born charges with their ground state (12 atoms, 100 k-points, further k-points of its own for the field's response): 26 s on 16 vCPUs (AMD EPYC).", "r²SCAN single point with band energies, 3 runs (12 atoms, 4×4×4 k-mesh): from 6 s (bands at 1 k-point) to 19 s (bands at 71 k-points) on 4 vCPUs (AMD EPYC), summing to 42 s.", "Together these used 9.7 vCPU-minutes."]}}